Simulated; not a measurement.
{"formula": "NaEu(C2O4)(SO3)·3H2O", "space_group": "P-1", "property": "magnetic ground state among collinear orders", "method": {"name": "r²SCAN+rVV10", "program": "dft", "known_error": "On compounds whose moments are Eu's in our tests, it told rightly whether a magnet has a net moment or is an antiferromagnet in 40 of 65, gave a net moment to 25 of the 51 antiferromagnets, and gave moments to all 6 that have no magnetic order. Its competing phases and elements may have used one too. Put on one zero, their energies agreed within 0.13 meV per atom in nine of ten, but about one magnetic run in fifty ended in another state."}, "notes": ["The moments are spins alone, and a site's is that within a sphere whose radius is about 0.4 of its atom's shortest bond.", "A label such as O6 counts that element's sites, in the structure's order.", "r²SCAN puts Eu's filled 4f levels too high, which narrows the gap of a compound of divalent Eu or closes it, and its volume can be 5% too small. It also binds trivalent Eu too weakly, by about 0.6 eV for each Eu atom beyond its usual error, in our test against measurement.", "Beside the open 4f shell of trivalent Ce, Eu or Yb, the gap in r²SCAN+rVV10 usually opens at the 4f levels, and was 4 to 8 times too narrow in our tests on five oxides."], "caution": "Some of these results are doubtful; see the notes after them.", "structure": {"cell": {"a": 6.279, "b": 8.388, "c": 9.484, "alpha": 89.16, "beta": 72.04, "gamma": 69.47}, "sites": [["Na", "2i", 0.2387, 0.4653, 0.0651], ["Eu", "2i", 0.3748, 0.1283, 0.3378], ["H", "2i", 0.0425, 0.2078, 0.9594], ["H", "2i", 0.1152, 0.7162, 0.8754], ["H", "2i", 0.0734, 0.0287, 0.7517], ["H", "2i", 0.1568, 0.1806, 0.7154], ["H", "2i", 0.4254, 0.6925, 0.1959], ["H", "2i", 0.4946, 0.4926, 0.7515], ["C", "2i", 0.0047, 0.4702, 0.5766], ["C", "2i", 0.4709, 0.9197, 0.0232], ["S", "2i", 0.2617, 0.7678, 0.55], ["O", "2i", 0.0028, 0.6977, 0.9648], ["O", "2i", 0.0054, 0.8847, 0.6348], ["O", "2i", 0.11, 0.42, 0.3129], ["O", "2i", 0.1284, 0.3157, 0.577], ["O", "2i", 0.1712, 0.0848, 0.778], ["O", "2i", 0.3746, 0.7029, 0.6727], ["O", "2i", 0.3888, 0.8929, 0.4837], ["O", "2i", 0.4055, 0.9065, 0.1604], ["O", "2i", 0.4711, 0.5711, 0.1667], ["O", "2i", 0.4935, 0.8152, 0.9215]], "relaxed_in": "r²SCAN+rVV10", "starting_structure": "a measured one from the Crystallography Open Database"}, "values": {"magnetic_order": "ferromagnetic", "kind_of_order_is_decided_in_this_method": false, "net_moment_μB_per_formula_unit": 6.0, "magnetisation_T": 0.32, "site_moments_μB": {"Eu": 6.01, "O6": -0.03}, "list_of_orders": [{"order": "spins opposed in none of the Eu–Eu pairs at 4.12 Å, none at 5.85 Å, all at 6.32 Å and none at 6.45 Å", "energy_meV_per_magnetic_atom": -0.1}, {"order": "parallel spins", "energy_meV_per_magnetic_atom": 0}, {"order": "spins opposed in none of the Eu–Eu pairs at 4.12 Å, none at 5.85 Å, all at 6.32 Å and all at 6.45 Å", "energy_meV_per_magnetic_atom": 0.5}, {"order": "spins opposed in none of the Eu–Eu pairs at 4.12 Å, none at 5.85 Å, none at 6.32 Å and all at 6.45 Å", "energy_meV_per_magnetic_atom": 0.6}, {"order": "spins opposed in all of the Eu–Eu pairs at 4.12 Å, none at 5.85 Å, none at 6.32 Å and none at 6.45 Å", "energy_meV_per_magnetic_atom": 1.0}]}, "ground_state": {"method": "r²SCAN+rVV10", "program": "dft", "energy_above_hull_meV_per_atom": 64}, "notes_on_the_results": {"notes": ["By their coarse meshes of k-points, the list's energies can be several meV off.", "Its Eu has a moment of about 6 μB, which marks it as trivalent, or nearly so. The real trivalent ion has no moment in its ground state, since its orbital moment, which is left out here, cancels its spin. r²SCAN+rVV10 also puts its one empty majority-spin 4f level at or just above the Fermi level, which closes any real gap or makes it far too narrow.", "The magnetic order is undecided, since the lowest states are too close to rank with confidence. One of them has opposed spins and no net moment, and the values are for another.", "No state is clearly lower than this one, of those found from 16 collinear starts. The list's distances and energies, per Eu, are from rougher runs with fewer k-points, on the structure relaxed from parallel spins. With the full k-points, and relaxed only where that promised a gain, the best other state lies 0.1 meV per Eu lower. That is so slight that parallel spins are shown by convention. The list leaves out further states, from +0.8 up."]}}